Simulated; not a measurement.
{"fragment": "cyclo[C(CHC)CHCHCHCH]", "formula": "C7H5", "covered_by": "CO*, 4 in the cell, or 4.0 a nm²", "face": "Rh(111)", "about": "Part of a network of reactions for the thermal atomic layer deposition of Rh on itself. The slab was cut from the crystal at rev-vdW-DF2's lattice (a = 3.811 Å), and is 6.6 Å thick, with its lowest 50% of atoms held. In rev-vdW-DF2's tests of this slab with Cl, CO and an adatom, a finer k-mesh than the energies' moved an energy of adsorption by up to 0.01 eV (0.6%), a wider cell (where the site was the same) by 0.04 eV (2.1%), and more held layers by 0.06 eV (3.0%), where the percentages are of those energies' mean size. The clean slab has no moment in rev-vdW-DF2, but r²SCAN+rVV10 has a magnetic state that is 3 meV an atom lower, which isn't used.", "method": "Plane-wave PAW DFT in our DFT code. rev-vdW-DF2 made the structures and vibrations, from starts that learned potentials proposed, and r²SCAN+rVV10, optB88-vdW and RPBE are single points on those structures. optB88-vdW is close kin to rev-vdW-DF2, so their agreement shows little. RPBE has no dispersion, so it binds large fragments too weakly, to the slab and to each other. A star marks what is adsorbed. Energies are electronic, with no zero-point energy unless they say so. PET-MAD ran with D3 dispersion. The slab is Rh64, with its lowest 32 atoms held, in a cell of 1.01 nm² by 22.5 Å, with a dipole correction. Its k-mesh is 2×2 shifted for structures and 3×3 shifted for energies, which are extrapolated from a Gaussian smearing of 0.2 eV. Each energy had a search for lower electronic states. rev-vdW-DF2's also tested for a magnet, and the other methods have spin only where it found one. In a bond or a structure the slab's atoms are marked (s) and the layer's (l), and z is from the slab's highest atom under the layer alone. Atoms count as bonded within 1.22 times the sum of their covalent radii plus 0.1 Å, and hollows of different stacking aren't told apart. Wavenumbers are with the slab held still, so by the reduced mass the stretch of a bond to one of its atoms is too low, by up to about half where that atom is much the lighter. The layer is held still too, so the stretch of a heavy atom's bond to one of its light atoms can be several times too low. The layer's copies are spectators, and whatever the equation names is added to them. Every structure has that same count, which stay whole on the slab but are arranged anew, and its energy is taken against the layer alone, as its own search arranged it, which needn't be the lowest way. What is added can squeeze the spectators into the rest of a small cell, which can cost more than on a wide face at this coverage. Only a metal atom that is added, bare or in a complex, may bond to spectators, and not if one of its ligands is their like. Any other bond to one counts as another species, and so as another step. Whether such a layer would form, or last at a process's temperature, isn't tested here.", "the_layer_alone_in_rev-vdW-DF2": {"copies_by_their_bonds": {"C to 3 Rh": 4}}, "known_errors": ["Against 9 binding energies of H, O and small molecules on Ru, Rh and Ir, derived from measurements, the mean absolute error was 0.33 eV (29% of the mean size) in rev-vdW-DF2, 0.49 (43%) in r²SCAN+rVV10, 0.33 (29%) in optB88-vdW and 0.29 (25%) in RPBE. In rev-vdW-DF2, all of them were too strong. RPBE's error is mostly that of NH₃ and two alkanes, which it binds too weakly or not at all. In rev-vdW-DF2, 7 differences between them of over 0.2 eV (0.61 on average) were 25% off, and 100% had the right sign. So rev-vdW-DF2 missed our pass mark (0.2 eV and 25%, with differences under 50% off and 85% right in sign). Trends between faces are barely tested. No measured case had a halogen, a precursor or a large ligand, or was on Mo or a compound.", "That check is of clean faces. Among spectators only two values were checked, water's binding among O on Ru and CO's barrier to burning among O on Rh (with 0.44 of a layer, against the measured 0.5), and the mean absolute error was 0.18 eV (20% of the mean size) in rev-vdW-DF2, 0.33 (37%) in r²SCAN+rVV10, 0.18 (21%) in optB88-vdW and 0.27 (30%) in RPBE. These are too few for a pass.", "A lower arrangement may exist. A fragment that is no step's reactant has seldom had such a start.", "Of 161 random states and tops on covered faces, a search twice as long from another seed found one lower by over 0.1 eV for 29 (18%), by 1.12 eV at most, and only a higher one for 25. It found one for 1 of the 2 that had none.", "In 14 random cases with no spin in the narrower cells, VASP's r²SCAN+rVV10 gave the saddles' heights over their two ends within 0.008 eV of this program's on average (1.0% of their mean size), and 0.04 eV at worst."], "search": "The learned potential PET-MAD relaxed 72 starts, and then 32 changes to the lowest. Some were set aside, as it broke up (2 starts). Another learned potential relaxed the lowest again. DFT relaxed 5 of the proposed structures.", "reaction": "7 CH4(g) → cyclo[C(CHC)CHCHCHCH]* + 11.5 H2(g)", "its_energy_eV": {"covered": {"rev-vdW-DF2": 5.86, "r²SCAN+rVV10": 6.54, "optB88-vdW": 6.0, "RPBE": 8.72, "range": "2.86 eV, 42% of their mean size (0.68 eV without RPBE)", "signs": "agree"}, "clean": {"rev-vdW-DF2": 6.05, "r²SCAN+rVV10": 6.73, "optB88-vdW": 6.22, "RPBE": 8.7}}, "rise_from_the_clean_face_eV": {"rev-vdW-DF2": -0.19, "r²SCAN+rVV10": -0.18, "optB88-vdW": -0.22, "RPBE": 0.03, "range": "0.25 eV, 161% of their mean size (0.04 eV without RPBE)", "signs": "too near zero to tell"}, "in_rev-vdW-DF2": {"bonded": "C to 3 Rh; C to 1 Rh (×6)", "bonded_on_the_clean_face": "C to 3 Rh; C to 1 Rh (×6)", "bonds_to_the_slab_Å": {"C1–Rh(s)": [1.95, 2.0, 2.05], "C2–Rh(s)": [2.17], "C4–Rh(s)": [2.5], "C5–Rh(s)": [2.17], "C7–Rh(s)": [2.32], "C9–Rh(s)": [2.21], "C11–Rh(s)": [2.1]}, "own_bonds_Å": {"C1–C2": 1.43, "C2–C4": 1.45, "C4–C5": 1.47, "C5–C7": 1.43, "C7–C9": 1.46, "C4–C11": 1.47, "C9–C11": 1.49}, "bader_charge_e": -0.24, "bader_charges_e": {"C1": -0.3, "C2": -0.05, "C4": -0.04, "C5": -0.08, "C7": -0.07, "C9": -0.09, "C11": -0.09}, "work_function_eV": {"the_layer_alone": 6.57, "with_it": 5.61}, "wavenumbers_cm-1": "98 147 194 279 336 372 405 462 519 555 579 614 676 755 795 804 818 829 888 899 938 984 1034 1125 1150 1182 1255 1267 1318 1345 1373 3026 3045 3054 3082 3119", "to_the_nearest_spectators_Å": ["H8–O(l) 2.49", "H10–O(l) 2.69", "H10–O(l) 3.14"], "structure_Å": "C1 0.00 0.00 1.27; C2 -1.01 -0.57 2.11; H3 -0.78 -1.46 2.70; C4 -2.38 -0.10 2.09; C5 -3.52 -1.01 2.21; H6 -3.44 -2.04 2.57; C7 -4.72 -0.24 2.19; H8 -5.69 -0.61 2.54; C9 -4.40 1.18 2.06; H10 -4.98 1.94 2.59; C11 -2.91 1.27 2.00; H12 -2.38 2.09 2.49; Rh(s) -1.30 -0.91 -0.02; Rh(s) 0.06 1.47 0.00; Rh(s) 1.41 -0.86 0.13; Rh(s) -4.02 -0.94 0.09; Rh(s) -5.27 1.42 0.05; Rh(s) -2.64 1.51 -0.07; O(l) -7.91 -1.73 2.63; O(l) -5.17 4.62 2.58; O(l) -7.98 2.87 2.66"}, "run_times": ["a search for a fragment's layers with the learned potential PET-MAD (104 atoms): 1,546 s on 16 vCPUs (AMD EPYC).", "anneals by molecular dynamics, and relaxations with a learned potential, and not DFT (72 atoms): 79 s on one shared H100.", "relaxations with a learned potential, and not DFT, 2 runs (72 to 84 atoms): 1 to 3 s each on one shared H100.", "rev-vdW-DF2 relaxation of a slab in our DFT code, 9 runs (72 to 84 atoms): 45 to 292 s each on 16 vCPUs (AMD EPYC, Intel Xeon).", "rev-vdW-DF2 single point on a slab in our DFT code, with a search for lower electronic states, 4 runs (72 to 84 atoms): 38 to 303 s each on 16 vCPUs (AMD EPYC, Intel Xeon).", "a search for a fragment's poses with the learned potential PET-MAD (76 atoms): 863 s on 16 vCPUs (Intel Xeon).", "a search for a fragment's poses among spectators with the learned potential PET-MAD (84 atoms): 376 s on 16 vCPUs (AMD EPYC).", "r²SCAN+rVV10 single point on a slab in our DFT code, with a search for lower electronic states, 2 runs (72 to 84 atoms): 218 to 355 s each on 16 vCPUs (Intel Xeon).", "optB88-vdW single point on a slab in our DFT code, with a search for lower electronic states, 2 runs (72 to 84 atoms): 51 to 73 s each on 16 vCPUs (AMD EPYC, Intel Xeon).", "RPBE single point on a slab in our DFT code, with a search for lower electronic states, 2 runs (72 to 84 atoms): 65 to 69 s each on 16 vCPUs (AMD EPYC, Intel Xeon).", "rev-vdW-DF2 force constants of an adsorbate by finite differences in our DFT code, 2 runs (84 atoms): 725 to 1,644 s each on 16 vCPUs (Intel Xeon)."]}